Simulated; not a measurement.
{"series": "Me-amd* → CH3NC(CH2)NCH3* + H* (Me-amd is N,N'-dimethylacetamidinate, C4H9N2), on the clean faces of conductors", "what_changes": "the face", "about": "These values are gathered from the members' own records, and the series may have further members that aren't given here. A pair of members is compared in the methods that have both. The methods disagree on it if two put it in opposite orders, each by more than any stated margin, and it's otherwise too close to tell if one is within that margin. Signs are counted likewise. A percentage is null where the mean size is within the margin. Agreement between methods doesn't show that they're right.", "quantities": [{"quantity": "the reaction's energy, in eV", "methods_and_checks": ["Plane-wave PAW DFT. rev-vdW-DF2 made the structures and vibrations, from starts that learned potentials proposed, and r²SCAN+rVV10, optB88-vdW and RPBE are single points on those structures. optB88-vdW is close kin to rev-vdW-DF2, so their agreement shows little, and RPBE has no dispersion, so it binds large fragments too weakly. A star marks what is adsorbed. Each fragment is alone in its cell on a clean face, where a film that grows is crowded and rough. Energies are electronic, with no zero-point energy unless they say so. Against 9 binding energies of H, O and small molecules on Ru, Rh and Ir, derived from measurements, the mean absolute error was 0.33 eV (29% of the mean size) in rev-vdW-DF2, 0.49 (43%) in r²SCAN+rVV10, 0.33 (29%) in optB88-vdW and 0.29 (25%) in RPBE. In rev-vdW-DF2, all of them were too strong. RPBE's error is mostly that of NH₃ and two alkanes, which it binds too weakly or not at all. In rev-vdW-DF2, 7 differences between them of over 0.2 eV (0.61 on average) were 25% off, and 100% had the right sign. So rev-vdW-DF2 missed our pass mark (0.2 eV and 25%, with differences under 50% off and 85% right in sign). Trends between faces are barely tested. No measured case had a halogen, a precursor or a large ligand, or was on Mo or a compound."], "members": [{"member": "CoSi₂(111)", "rev-vdW-DF2": 0.24, "r²SCAN+rVV10": 0.18, "optB88-vdW": 0.26, "RPBE": 0.51}, {"member": "IrSi(011)", "rev-vdW-DF2": 0.65, "r²SCAN+rVV10": 0.52, "optB88-vdW": 0.77, "RPBE": 1.13}, {"member": "MnP-type RhSi(011)", "rev-vdW-DF2": 0.67, "r²SCAN+rVV10": 0.67, "optB88-vdW": 0.67, "RPBE": 1.05}, {"member": "NiSi₂(111)", "rev-vdW-DF2": 0.2, "r²SCAN+rVV10": 0.14, "optB88-vdW": 0.19, "RPBE": 0.44}, {"member": "Ru(10-11)", "rev-vdW-DF2": -0.18, "r²SCAN+rVV10": -0.24, "optB88-vdW": -0.06, "RPBE": 0.03}, {"member": "θ-CuAl₂(101)", "rev-vdW-DF2": 0.53, "r²SCAN+rVV10": 0.5, "optB88-vdW": 0.52, "RPBE": 0.84}], "agreement": {"margin": 0.05, "all methods but RPBE": {"on_each_member's_sign": {"agree": 6, "disagree": 0}, "on_each_pair's_order": {"agree": 12, "disagree": 1, "too_close_to_tell": 2}}, "all methods": {"on_each_member's_sign": {"agree": 5, "disagree": 0, "too_close_to_tell": 1}, "on_each_pair's_order": {"agree": 12, "disagree": 1, "too_close_to_tell": 2}}, "r²SCAN+rVV10 against rev-vdW-DF2": {"on_each_member's_sign": {"agree": 6, "disagree": 0}, "on_each_pair's_order": {"agree": 12, "disagree": 0, "too_close_to_tell": 3}, "mean_difference": -0.0567, "mean_absolute_difference_as_percent_of_the_mean_size": 13.8, "mean_absolute_difference_in_changes_between_members_as_percent_of_their_mean_size": 12.6}, "optB88-vdW against rev-vdW-DF2": {"on_each_member's_sign": {"agree": 6, "disagree": 0}, "on_each_pair's_order": {"agree": 13, "disagree": 0, "too_close_to_tell": 2}, "mean_difference": 0.04, "mean_absolute_difference_as_percent_of_the_mean_size": 11.3, "mean_absolute_difference_in_changes_between_members_as_percent_of_their_mean_size": 18.0}, "RPBE against rev-vdW-DF2": {"on_each_member's_sign": {"agree": 5, "disagree": 0, "too_close_to_tell": 1}, "on_each_pair's_order": {"agree": 13, "disagree": 0, "too_close_to_tell": 2}, "mean_difference": 0.315, "mean_absolute_difference_as_percent_of_the_mean_size": 76.5, "mean_absolute_difference_in_changes_between_members_as_percent_of_their_mean_size": 30.7}}}, {"quantity": "the barrier, as the rise from the reactants to the highest of them, the top and the products, in eV", "methods_and_checks": ["Plane-wave PAW DFT. rev-vdW-DF2 made the structures and vibrations, from starts that learned potentials proposed, and r²SCAN+rVV10, optB88-vdW and RPBE are single points on those structures. optB88-vdW is close kin to rev-vdW-DF2, so their agreement shows little, and RPBE has no dispersion, so it binds large fragments too weakly. A star marks what is adsorbed. Each fragment is alone in its cell on a clean face, where a film that grows is crowded and rough. Energies are electronic, with no zero-point energy unless they say so. Against 15 barriers of small molecules on Ru, Rh, Ir and NiAl, derived from measurements (three are those of functionals that match molecular beams, one of them RPBE), the mean absolute error was 0.41 eV (46% of the mean size) in rev-vdW-DF2, 0.50 (55%) in r²SCAN+rVV10, 0.35 (39%) in optB88-vdW and 0.16 (18%) in RPBE. On average rev-vdW-DF2 put the 7 from the gas 0.56 eV (77%) too low, the 5 splittings on the surface 0.29 eV (31%) too low and the 3 recombinations 0.28 eV (22%) too high. In rev-vdW-DF2, 29 differences between them of over 0.2 eV (0.87 on average) were 58% off, and 86% had the right sign. So rev-vdW-DF2 missed our pass mark (0.2 eV and 25%, with differences under 50% off and 85% right in sign). RPBE met it. Trends between faces are barely tested. No measured case had a halogen, a precursor or a large ligand, or was on Mo or a silicide."], "members": [{"member": "CoSi₂(111)", "rev-vdW-DF2": 0.87, "r²SCAN+rVV10": 0.85, "optB88-vdW": 0.95, "RPBE": 1.18}, {"member": "IrSi(011)", "rev-vdW-DF2": 1.2, "r²SCAN+rVV10": 1.26, "optB88-vdW": 1.25, "RPBE": 1.56}, {"member": "MnP-type RhSi(011)", "rev-vdW-DF2": 1.18, "r²SCAN+rVV10": 1.25, "optB88-vdW": 1.23, "RPBE": 1.53}, {"member": "NiSi₂(111)", "rev-vdW-DF2": 1.0, "r²SCAN+rVV10": 1.03, "optB88-vdW": 1.0, "RPBE": 1.16}, {"member": "Ru(10-11)", "rev-vdW-DF2": 0.63, "r²SCAN+rVV10": 0.64, "optB88-vdW": 0.76, "RPBE": 0.82}, {"member": "θ-CuAl₂(101)", "rev-vdW-DF2": 1.31, "r²SCAN+rVV10": 1.2, "optB88-vdW": 1.36, "RPBE": 1.7}], "agreement": {"margin": 0.05, "all methods but RPBE": {"on_each_member's_sign": {"agree": 6, "disagree": 0}, "on_each_pair's_order": {"agree": 11, "disagree": 1, "too_close_to_tell": 3}}, "all methods": {"on_each_member's_sign": {"agree": 6, "disagree": 0}, "on_each_pair's_order": {"agree": 11, "disagree": 1, "too_close_to_tell": 3}}, "r²SCAN+rVV10 against rev-vdW-DF2": {"on_each_member's_sign": {"agree": 6, "disagree": 0}, "on_each_pair's_order": {"agree": 12, "disagree": 1, "too_close_to_tell": 2}, "mean_difference": 0.00667, "mean_absolute_difference_as_percent_of_the_mean_size": 4.8, "mean_absolute_difference_in_changes_between_members_as_percent_of_their_mean_size": 25.4}, "optB88-vdW against rev-vdW-DF2": {"on_each_member's_sign": {"agree": 6, "disagree": 0}, "on_each_pair's_order": {"agree": 13, "disagree": 0, "too_close_to_tell": 2}, "mean_difference": 0.06, "mean_absolute_difference_as_percent_of_the_mean_size": 5.8, "mean_absolute_difference_in_changes_between_members_as_percent_of_their_mean_size": 16.2}, "RPBE against rev-vdW-DF2": {"on_each_member's_sign": {"agree": 6, "disagree": 0}, "on_each_pair's_order": {"agree": 13, "disagree": 0, "too_close_to_tell": 2}, "mean_difference": 0.293, "mean_absolute_difference_as_percent_of_the_mean_size": 28.4, "mean_absolute_difference_in_changes_between_members_as_percent_of_their_mean_size": 37.2}}}]}